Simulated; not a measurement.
{"formula": "KNiAl2(PO4)3·2H2O", "space_group": "C2/c", "property": "band gap and magnetic moments under pressure", "method": {"name": "r²SCAN+U (U = 2.4 eV on Ni), from cells of slightly less and more volume with the shape and atoms relaxed, at 0 K", "program": "dft", "known_error": "In our tests of r²SCAN on nine mostly stiff crystals without moments, the gap's dE/d ln V was on average 1.0 eV from the measured one and its dE/dP 7 meV per GPa, though a soft crystal's error per GPa can be many times that, and those tests say nothing of a magnet's slopes."}, "notes": ["The remaining notes are on the crystal's structure and ground state.", "In our tests on oxides of divalent Mn or Ni, the gap in r²SCAN with a U was mostly too narrow, by up to 1.8 eV.", "r²SCAN+U can choose the wrong magnetic order, or give one to a crystal that really has none."], "caution": "The crystal's structure or ground state is in some doubt; see the notes after the results.", "values": {"gap_slope_with_pressure_meV_per_GPa": 38.0, "gap_slope_with_log_volume_eV": -3.17, "least_direct_gap_slope_with_log_volume_eV": -4.14, "log_moment_slope_with_log_volume": -0.02, "hydrostatic_bulk_modulus_GPa": 83.5}, "structure": {"cell": {"a": 13.067, "b": 10.074, "c": 8.709, "beta": 107.88}, "sites": [["K", "4e", 0, 0.1361, 0.25], ["Ni", "4e", 0, 0.7777, 0.25], ["Al", "8f", 0.1712, 0.4234, 0.5724], ["H", "8f", 0.1461, 0.2773, 0.0471], ["H", "8f", 0.1498, 0.127, 0.9985], ["P", "4e", 0, 0.5027, 0.25], ["P", "8f", 0.2086, 0.1247, 0.6751], ["O", "8f", 0.0621, 0.4121, 0.3876], ["O", "8f", 0.0727, 0.3996, 0.6946], ["O", "8f", 0.0963, 0.0957, 0.6822], ["O", "8f", 0.1026, 0.2038, 0.9878], ["O", "8f", 0.2052, 0.4171, 0.1655], ["O", "8f", 0.2257, 0.0462, 0.5332], ["O", "8f", 0.2323, 0.2723, 0.6574]], "relaxed_in": "r²SCAN+U (U = 2.4 eV on Ni)", "starting_structure": "a calculated one from the Materials Project"}, "ground_state": {"method": "r²SCAN+U", "program": "dft", "energy_above_hull_meV_per_atom": 0, "band_gap_eV": 4.73, "magnetic_order": "ferromagnetic", "kind_of_order_is_decided_in_this_method": false}, "notes_on_the_results": {"notes": ["With 2% less and more volume (steps of 0.02 in ln V), and the shape and atoms relaxed, in the same magnetic order, the pressure changes by +1.73 and −1.61 GPa, which is a bulk modulus of 83.5 GPa. Each 1% of volume changes a by 0.41%, b by 0.36% and c by 0.20%, and the angles too.", "The r²SCAN+U gap changes by +61 meV when squeezed and by −66 meV when stretched, so dE/d ln V is −3.17 eV and dE/dP is 38.0 meV per GPa.", "The least direct gap changes by +80 meV when squeezed and by −86 meV when stretched, so its dE/d ln V is −4.14 eV and its dE/dP is 49.7 meV per GPa.", "The integral of the spin density's size, which is 0.08 μB per atom, changes by +0.05% when squeezed and by −0.04% when stretched, so d ln m/d ln V is −0.02. The net moment doesn't change.", "The remaining notes are on the crystal's structure and ground state.", "The magnetic order is undecided, since the lowest states are too close to rank with confidence."]}, "run_times": {"this_property": ["r²SCAN+U relaxation in a fixed cell, 9 runs (50 atoms, 84 k-points, spin-polarised): from 43 s (1 step) to 2.4 min (6 steps) on 16 vCPUs (AMD EPYC), summing to 15 min.", "r²SCAN+U single point with band energies, 3 runs (50 atoms, 84 k-points, bands at 52 k-points, spin-polarised): 70 to 74 s each on 16 vCPUs (AMD EPYC), summing to 3.6 min.", "Together these used 4.8 vCPU-hours."]}}